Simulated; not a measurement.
{"formula": "AgHg2BSe4", "space_group": "I-4", "property": "phonon spectrum", "method": {"name": "harmonic phonons by finite displacements in r²SCAN+rVV10", "program": "The DFT code for the forces and phonopy 4.13 for the interpolation, with our own scripts for the force constants and sums", "known_error": "In our tests of r²SCAN on insulators without moments, the highest optical frequency at Γ, without any longitudinal shift, was typically 1.3% from the measured one (91 crystals) and the entropy at 298 K 1.2% (62), with nine in ten within about 6 and 4%, but one soft polar mode was 30% too low."}, "notes": ["The force constants are from frozen waves at 4 distinct wavevectors, on a superlattice that is at least 11 Å across. The softest waves were calculated again with more k-points.", "The band gap in r²SCAN+rVV10 is too small for Born charges, so the LO–TO splitting is left out near Γ, and the top of each band of modes may be too low. So may the highest frequency, and any gap between the bands may be too wide or not be real.", "The sums over the modes are given whether or not the crystal survives to each temperature, and leave out anharmonicity and thermal expansion.", "An instability between the calculated wavevectors could be missed, as could a weak one to a uniform strain.", "The Debye temperature is that of a Debye spectrum with the same mean frequency, and can lie far from the usual one, which rests on the sound waves.", "A negative frequency is an imaginary one.", "Wavevectors q are in the reciprocal axes of the conventional cell.", "The values leave out spin–orbit coupling.", "The remaining notes are on the crystal's structure and ground state.", "r²SCAN+rVV10 puts Cu's and Ag's filled d levels too high, so such a compound's gap is typically 0.6 to 1.1 eV too narrow, and can close.", "With spin–orbit coupling a gap in r²SCAN+rVV10 is usually too narrow, so it needn't be nearer the real one than the gap without."], "caution": "Some of these results are doubtful; see the notes after them.", "values": {"has_imaginary_modes": null, "highest_frequency_cm-1": 561, "optical_frequencies_at_gamma_cm-1": [6, 6, 38, 44, 59, 59, 114, 114, 128, 162, 162, 162, 174, 187, 197, 197, 207, 230, 509, 509, 542], "frequencies_at_zone_boundary_cm-1": {"q = (0, 0, 1)": [11, 11, 19, 26, 26, 39, 62, 62, 87, 121, 133, 133, 157, 157, 178, 179, 185, 190, 191, 191, 231, 523, 523, 545], "q = (1/2, 0, 1/2)": [15, 23, 27, 33, 37, 55, 60, 64, 86, 100, 124, 136, 151, 155, 170, 179, 190, 191, 201, 202, 232, 520, 523, 531], "q = (1/2, 1/2, 0)": [16, 24, 27, 30, 31, 46, 52, 63, 86, 130, 138, 141, 151, 155, 158, 169, 179, 187, 199, 206, 236, 513, 541, 561]}, "dispersion_cm-1": {"(ζ, 0, 0)": {"ζ = 0": [0, 0, 0, 6, 6, 38, 44, 59, 59, 114, 114, 128, 162, 162, 162, 174, 187, 197, 197, 207, 230, 509, 509, 542], "ζ = 1/4*": [14, 14, 19, 30, 37, 45, 46, 62, 65, 110, 119, 131, 153, 157, 162, 177, 191, 197, 199, 205, 231, 513, 515, 535], "ζ = 1/2*": [15, 22, 31, 32, 37, 55, 59, 67, 81, 99, 125, 136, 151, 157, 166, 178, 192, 195, 200, 201, 233, 520, 524, 530], "ζ = 3/4*": [14, 20, 26, 29, 34, 44, 62, 65, 85, 114, 132, 134, 154, 157, 176, 179, 185, 188, 197, 197, 232, 523, 524, 538], "ζ = 1": [11, 11, 19, 26, 26, 39, 62, 62, 87, 121, 133, 133, 157, 157, 178, 179, 185, 190, 191, 191, 231, 523, 523, 545]}, "(ζ, ζ, 0)": {"ζ = 0": [0, 0, 0, 6, 6, 38, 44, 59, 59, 114, 114, 128, 162, 162, 162, 174, 187, 197, 197, 207, 230, 509, 509, 542], "ζ = 1/8*": [-3, 14, 18, 21, 34, 37, 45, 58, 64, 111, 119, 129, 156, 160, 162, 174, 191, 195, 200, 207, 231, 510, 514, 539], "ζ = 1/4*": [11, 20, 27, 32, 36, 46, 53, 62, 75, 106, 128, 134, 152, 158, 160, 171, 190, 194, 203, 204, 233, 511, 525, 540], "ζ = 3/8*": [16, 18, 28, 33, 37, 47, 51, 63, 83, 120, 135, 140, 150, 156, 158, 170, 183, 190, 201, 206, 236, 513, 536, 552], "ζ = 1/2": [16, 24, 27, 30, 31, 46, 52, 63, 86, 130, 138, 141, 151, 155, 158, 169, 179, 187, 199, 206, 236, 513, 541, 561]}, "(0, 0, ζ)": {"ζ = 0": [0, 0, 0, 6, 6, 38, 44, 59, 59, 114, 114, 128, 162, 162, 162, 174, 187, 197, 197, 207, 230, 509, 509, 542], "ζ = 1/4*": [5, 5, 14, 14, 23, 36, 48, 59, 59, 117, 117, 128, 161, 161, 164, 175, 186, 197, 197, 206, 230, 511, 511, 542], "ζ = 1/2*": [9, 9, 22, 22, 29, 36, 59, 59, 62, 123, 123, 126, 160, 160, 170, 176, 183, 195, 195, 202, 231, 516, 516, 544], "ζ = 3/4*": [11, 11, 22, 26, 26, 38, 61, 61, 80, 124, 130, 130, 158, 158, 177, 179, 180, 192, 192, 196, 231, 521, 521, 545], "ζ = 1": [11, 11, 19, 26, 26, 39, 62, 62, 87, 121, 133, 133, 157, 157, 178, 179, 185, 190, 191, 191, 231, 523, 523, 545]}}, "density_of_states": {"bin_width_cm-1": 40, "percent_of_modes": [21, 14, 6, 18, 19, 10, 0, 0, 0, 0, 0, 0, 4, 9, 0]}, "mean_frequency_cm-1": 167, "mean_frequency_by_element_cm-1": {"Ag": 80, "Hg": 55, "B": 504, "Se": 159}, "debye_temperature_of_the_mean_frequency_K": 319, "widest_gap_cm-1": 272, "branch_groups": [{"branches": 9, "range_cm-1": [0, 87], "kinetic_energy_percent": {"Hg": 57, "Ag": 24, "Se": 18}}, {"branches": 3, "range_cm-1": [99, 143], "kinetic_energy_percent": {"Se": 74, "Hg": 14}}, {"branches": 8, "range_cm-1": [150, 207], "kinetic_energy_percent": {"Se": 87}}, {"branches": 1, "range_cm-1": [230, 237], "kinetic_energy_percent": {"Se": 98}}, {"branches": 3, "range_cm-1": [509, 561], "kinetic_energy_percent": {"B": 94}}], "zero_point_energy_meV_per_atom": 31.0, "vibrational_free_energy_meV_per_atom": {"50 K": 28, "100 K": 20, "200 K": -8, "298 K": -47, "600 K": -208, "1000 K": -480}, "vibrational_entropy_J_per_K_mol_atoms": {"50 K": 10.5, "100 K": 20.1, "200 K": 33.4, "298 K": 42.3, "600 K": 58.9, "1000 K": 71.5}, "isochoric_heat_capacity_J_per_K_mol_atoms": {"50 K": 10.7, "100 K": 16.9, "200 K": 21.3, "298 K": 23.0, "600 K": 24.4, "1000 K": 24.7}, "isochoric_specific_heat_at_298_K_J_per_g_K": 0.22, "mean_on_site_force_constant_N_per_m": {"Ag": 59, "Hg": 63, "B": 168, "Se": 142}, "rms_displacement_along_one_axis_at_298_K_Å": null, "rms_displacement_along_one_axis_at_0_K_Å": null, "rms_displacement_by_axis_at_298_K_Å": null}, "structure": {"cell": {"a": 5.777, "c": 11.376}, "sites": [["Ag", "2a", 0, 0, 0], ["Hg", "2b", 0, 0, 0.5], ["Hg", "2c", 0, 0.5, 0.25], ["B", "2d", 0, 0.5, 0.75], ["Se", "8g", 0.1994, 0.2916, 0.8583]], "relaxed_in": "r²SCAN+rVV10", "starting_structure": "a calculated one from the Alexandria database"}, "ground_state": {"method": "r²SCAN+rVV10", "program": "dft", "energy_above_hull_meV_per_atom": 49, "magnetic_order": "none"}, "notes_on_the_results": {"notes": ["With so small a gap the electrons are smeared by 0.15 eV, as a metal's are, which can put some of them across it.", "No mode is imaginary at the wavevectors that were calculated. Between them the interpolation dips to 5i cm⁻¹ in a few modes, which is probably its own error.", "The mode of 6 cm⁻¹ at Γ is within the calculation's noise of zero, and so might be imaginary.", "The zone's boundary is listed only where a wave doubles the cell. The softest mode there has 82% of its kinetic energy on Hg and 17% on Se, and moves the atoms mostly perpendicular to c. Hg moves furthest.", "The displacements are unsettled and may be far off, and the sums at 50 to 200 K are less sure than the rest, since they rest on the longest waves, which the interpolation makes too soft.", "The dispersion's lines are in the reciprocal axes of the conventional cell, and run from Γ up to the wave that doubles the primitive cell. A point with * is interpolated, which is least sure for the lowest branches, and can make a real mode imaginary. Here the interpolation may well make the lowest modes too soft. Without the LO–TO splitting, its longitudinal modes may be too low at ζ = 0, and any interpolated point is less sure."]}, "run_times": {"this_property": ["r²SCAN+rVV10 single point, 104 runs: from 21 s (8 atoms, 576 k-points) to 3.1 min (16 atoms, 512 k-points) on 16 vCPUs (AMD EPYC), summing to 2.8 h.", "phonopy, phonon spectrum and thermal properties from given force constants (8 atoms): 2 s on 4 vCPUs (AMD EPYC).", "phonopy, phonon density of states from given force constants (8 atoms): 1 s on 4 vCPUs (AMD EPYC).", "phonopy, phonon dispersion from given force constants (8 atoms): 2 s on 4 vCPUs (AMD EPYC).", "Together these used 44 vCPU-hours."]}}